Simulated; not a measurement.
{"property": "hyperfine couplings of a paramagnetic defect, as ESR and ENDOR would see them", "host": "β-Si₃N₄", "formula": "Si3N4", "defect": "B on a site of Si next to B on a site of Si", "symbol": "B_Si–B_Si", "charge": -1, "spin_S": "1/2", "method": "Every coupling is calculated by DFT, and not measured, in the plane-wave PAW program VASP 6.6.1 (a patched build), with the tensors as in Szász, Hornos, Marsman and Gali (Phys. Rev. B 88, 075202). Each is under its method's name: the screened hybrid HSE06; DD-PBE0, an unscreened hybrid with a share of 1/ε∞ = 0.248 of exact exchange (with ε∞ from r²SCAN in our DFT code); the meta-GGA r²SCAN; or the GGA PBEsol. With less exact exchange a trapped carrier tends to spread further. The cell has 168 sites, on r²SCAN's lattice from our DFT code, with the Γ point alone, a cutoff of 400 eV and the PAW files B, N and Si_GW. The starting structure and the spin came from an earlier search over sites, shapes and spins, in r²SCAN and HSE06 in our DFT code. HSE06 relaxed it at that spin, aiming at forces under 0.05 eV/Å. Each method was then made self-consistent at that one structure and spin, from HSE06's orbitals. The contact term includes VASP's perturbative term for the core's polarisation at B and N, which VASP finds with a GGA's potential in every method. It leaves out the frozen core's polarisation at Si. The calculation is scalar-relativistic, with no spin–orbit coupling, and so has no g shift and no orbital term. It has no vibrations either. Nuclear spins, moments and abundances are from EasySpin's table, after Stone (IAEA INDC(NDS)-0658 and 0650).", "lab_check": "For nuclei other than transition-metal guests' own, the method passed its check against 73 measured couplings of 45 centres: HSE06's median error in a coupling's size was 7%, with 65 within 30%. DD-PBE0's was 7%, r²SCAN's 10% and PBEsol's 19%. HSE06's median error in 16 measured quadrupole couplings' sizes was 8%, and 58 of 71 centres had the point group of their source's model. Signs weren't checked, and many of the measured values were read from abstracts or from others' tables. Another 8 measured centres have no finished calculation.", "known_error": "In tests in HSE06 on a few centres, the largest coupling of the atom with the most spin changed by up to 7% in a cell twice as large (5 centres, in SiC, AlN, Si₃N₄ and HfO₂), by up to 3% with a higher cutoff and finer grids (9 centres), and by under 1% when relaxed further (10). In the first two of those tests, weaker couplings changed by up to 11% and 6%. All of those were at the Γ point. For five more centres in smaller cells of InGaZnO₄, In₂O₃ and ZnO, three of them at a mean-value point, the higher cutoff and finer grids changed none by over 4%. In narrower gaps the spin reaches further, and the errors are larger: for Se⁺ in Si, in PBEsol, 512 sites on a mesh changed the nearest Si's coupling by about 20%, and a weaker one by over a factor of two. Each PAW file was tested on a few small radicals or free ions, against all-electron X2C in PySCF in the same functional, with the coupling's operator by our own code. Each isotope below has VASP's error in a for the worst test with s-like spin, and for the worst with pure p or d spin, whose a comes from polarisation alone, where there was such a test. Those errors are percentages of the all-electron HSE06 value, and a positive one lies on the side away from zero. With p or d spin, much of r²SCAN's and PBEsol's difference from HSE06 in a is this error in the core's treatment, so b and the atoms' spins compare the functionals more fairly. The field gradients weren't tested in that way. Quadrupole couplings of B, Zn, Ga, Ge and In may be somewhat off. Searching 61 defects again, with three times the random moves, found a lower state at 7 of their 183 stable charges (4%).", "definitions": "Couplings are for H = S·A·I, with the state's whole spin S, and include the sign of the isotope's magnetic moment. The isotropic part a is the contact term. The axial part b is half of the dipolar principal value of largest size, so an axial tensor has a + 2b along its axis and a − b across it. At g = 2, 28.0 MHz splits a line by 1 mT. Vzz is the electric field gradient's principal value of largest size, and η is |Vxx − Vyy|/|Vzz|. In the methods other than HSE06, b and Vzz are from the principal values whose axes lie nearest to HSE06's. An atom's spin is the net spin, in electrons, of all the space that is nearer to it than to any other atom, so a vacancy's is shared among its neighbours. The parts by angular momentum are those within its PAW sphere, which misses much of a diffuse orbital and can take in some of a neighbour's. Places are in Å from the defect's middle. They and the axes are in the Cartesian frame of the primitive cell below. A small v is a vacancy.", "structure_in_HSE06": {"in_words": "One B lies on a 4-fold site of Si, with 4 N at 1.56 to 1.73 Å. One B lies on a 4-fold site of Si, with 4 N at 1.59 to 1.71 Å. Those two atoms are 3.05 Å apart.", "atoms_as_element_x_y_z_spin": ["B 1.52 -0.15 0.00 -0.01", "B -1.52 0.15 0.00 -0.01", "N 1.36 1.40 0.00 0.00", "N -1.52 1.00 -1.34 0.02", "N -1.52 1.00 1.34 0.02", "N 2.25 -0.66 -1.33 0.01", "N 2.25 -0.65 1.33 0.01", "N -2.77 -0.86 0.00 0.00", "N -0.09 -0.79 0.00 0.82"]}, "spin_on_all_atoms_by_element": {"HSE06": {"B": -0.02, "N": 1.02, "Si": 0.01}, "DD-PBE0": {"B": -0.02, "N": 1.02, "Si": 0.01}, "r²SCAN": {"B": -0.03, "N": 1.02, "Si": 0.0}, "PBEsol": {"B": -0.01, "N": 1.0, "Si": 0.01}}, "isotopes": {"¹¹B": {"I": "3/2", "γ/2π_MHz/T": 13.663, "Q_barn": 0.04059, "natural_abundance_percent": 80.1, "tests_on_radicals": {"with s-like spin": {"all_electron_a_in_HSE06_MHz": 375, "VASP's_error_percent": {"HSE06": 1, "r²SCAN": 2, "PBEsol": 4}}, "with pure p spin": {"all_electron_a_in_HSE06_MHz": -22.0, "VASP's_error_percent": {"HSE06": 99, "r²SCAN": -81, "PBEsol": 5}}, "VASP's_error_in_b_in_HSE06_percent": 2}}, "¹⁴N": {"I": "1", "γ/2π_MHz/T": 3.078, "Q_barn": 0.02044, "natural_abundance_percent": 99.632, "tests_on_radicals": {"with s-like spin": {"all_electron_a_in_HSE06_MHz": 127, "VASP's_error_percent": {"HSE06": 2, "r²SCAN": 13, "PBEsol": 5}}, "with pure p spin": {"all_electron_a_in_HSE06_MHz": 26.2, "VASP's_error_percent": {"HSE06": 6, "r²SCAN": 67, "PBEsol": 22}}, "VASP's_error_in_b_in_HSE06_percent": 3}}, "²⁹Si": {"I": "1/2", "γ/2π_MHz/T": -8.465, "natural_abundance_percent": 4.6832, "tests_on_radicals": {"with s-like spin": {"all_electron_a_in_HSE06_MHz": -416, "VASP's_error_percent": {"HSE06": 1, "r²SCAN": -5, "PBEsol": 2}}, "with pure p spin": {"all_electron_a_in_HSE06_MHz": -145, "VASP's_error_percent": {"HSE06": 3, "r²SCAN": -15, "PBEsol": 8}}, "VASP's_error_in_b_in_HSE06_percent": -1}}}, "about_the_shells": "No symmetry was imposed on the runs. The approximate point group has those of the crystal's operations that keep the nearby atoms within 0.07 Å (0.2 Å in a flexible network, if its bonds match), and the main spins and their couplings within 15%, in HSE06 or on a mesh if one was run. Spins and tensors are averaged over it, since the supercell and its k-point often have less symmetry than the defect. Where they split like nuclei by more than that, the group found is too low. A shell is the nuclei of one element that lie about as far from the defect's middle and whose principal values match within about 5% of the largest, by symmetry or by chance. Its values are their mean, and its place, neighbours and axis are those of one of them. Only the defect's own atoms, those with the most spin and the most strongly coupled are given, and none that lies nearly as close to the defect's image in the next cell. The values are for one frozen structure, whose spin can be gathered on fewer atoms than ESR finds. A real centre that hops or tunnels between like distortions shows their average, and one on another of the host's sites may differ.", "approximate_point_group": "Cs", "shells": [{"nucleus": "¹¹B", "count": 1, "role": "the defect's own", "place_Å": "-1.52 0.15 0.00", "from_the_nearest_atom_with_the_most_spin_Å": 1.71, "neighbours": "4 N at 1.59 to 1.71 Å", "spin_on_each_atom": {"HSE06": -0.011, "DD-PBE0": -0.011, "r²SCAN": -0.014, "PBEsol": -0.007}, "spin_in_its_sphere_in_HSE06": {"s": -0.004, "p": -0.014}, "isotropic_a_MHz": {"HSE06": -18.1, "DD-PBE0": -18.1, "r²SCAN": -20.6, "PBEsol": -13.8}, "core's_part_of_a_in_HSE06_MHz": 1.91, "axial_b_MHz": {"HSE06": 1.93, "DD-PBE0": 1.94, "r²SCAN": 1.71, "PBEsol": 1.61}, "principal_values_in_HSE06_MHz": [-20.6, -19.6, -14.3], "axis_of_b_in_HSE06": "0.81 -0.58 0.00", "quadrupole_coupling_eQVzz/h_MHz": {"HSE06": 0.63, "DD-PBE0": 0.63, "r²SCAN": 0.58, "PBEsol": 0.44}, "η_in_HSE06": 0.57}, {"nucleus": "¹¹B", "count": 1, "role": "the defect's own", "place_Å": "1.52 -0.15 0.00", "from_the_nearest_atom_with_the_most_spin_Å": 1.73, "neighbours": "4 N at 1.56 to 1.73 Å", "spin_on_each_atom": {"HSE06": -0.011, "DD-PBE0": -0.011, "r²SCAN": -0.014, "PBEsol": -0.007}, "spin_in_its_sphere_in_HSE06": {"s": -0.004, "p": -0.013}, "isotropic_a_MHz": {"HSE06": -16.8, "DD-PBE0": -16.8, "r²SCAN": -19.1, "PBEsol": -12.8}, "core's_part_of_a_in_HSE06_MHz": 1.85, "axial_b_MHz": {"HSE06": 1.84, "DD-PBE0": 1.85, "r²SCAN": 1.62, "PBEsol": 1.55}, "principal_values_in_HSE06_MHz": [-19.1, -18.2, -13.1], "axis_of_b_in_HSE06": "0.94 0.34 0.00", "quadrupole_coupling_eQVzz/h_MHz": {"HSE06": 0.82, "DD-PBE0": 0.82, "r²SCAN": 0.78, "PBEsol": 0.62}, "η_in_HSE06": 0.48}, {"nucleus": "¹⁴N", "count": 1, "role": "the one with the most spin in HSE06", "place_Å": "-0.09 -0.79 0.00", "neighbours": "2 B at 1.71 to 1.73 Å and 1 Si at 1.81 Å", "spin_on_each_atom": {"HSE06": 0.822, "DD-PBE0": 0.823, "r²SCAN": 0.793, "PBEsol": 0.674}, "spin_in_its_sphere_in_HSE06": {"s": 0.024, "p": 0.547}, "isotropic_a_MHz": {"HSE06": 37.2, "DD-PBE0": 36.8, "r²SCAN": 60.4, "PBEsol": 23.9}, "core's_part_of_a_in_HSE06_MHz": -40.5, "axial_b_MHz": {"HSE06": 39.9, "DD-PBE0": 40.0, "r²SCAN": 39.1, "PBEsol": 32.9}, "principal_values_in_HSE06_MHz": [117, -2.9, -2.64], "axis_of_b_in_HSE06": "0.00 0.00 1.00", "quadrupole_coupling_eQVzz/h_MHz": {"HSE06": 3.46, "DD-PBE0": 3.48, "r²SCAN": 3.2, "PBEsol": 2.36}, "η_in_HSE06": 0.05}, {"nucleus": "²⁹Si", "count": 1, "place_Å": "-0.31 -2.59 0.00", "from_the_nearest_atom_with_the_most_spin_Å": 1.81, "neighbours": "4 N at 1.73 to 1.81 Å", "spin_on_each_atom": {"HSE06": 0.005, "DD-PBE0": 0.005, "r²SCAN": 0.003, "PBEsol": 0.007}, "spin_in_its_sphere_in_HSE06": {"s": -0.004, "p": -0.007, "d": 0.007}, "isotropic_a_MHz": {"HSE06": 34.5, "DD-PBE0": 34.4, "r²SCAN": 34.2, "PBEsol": 27.3}, "axial_b_MHz": {"HSE06": -0.62, "DD-PBE0": -0.62, "r²SCAN": -0.64, "PBEsol": -0.67}, "principal_values_in_HSE06_MHz": [35.6, 34.7, 33.3], "axis_of_b_in_HSE06": "0.00 0.00 1.00"}, {"nucleus": "¹⁴N", "count": 2, "place_Å": "-0.11 -0.93 -2.83", "from_the_nearest_atom_with_the_most_spin_Å": 2.83, "neighbours": "3 Si at 1.72 to 1.73 Å", "spin_on_each_atom": {"HSE06": 0.051, "DD-PBE0": 0.051, "r²SCAN": 0.058, "PBEsol": 0.072}, "spin_in_its_sphere_in_HSE06": {"s": 0.002, "p": 0.038}, "isotropic_a_MHz": {"HSE06": 3.79, "DD-PBE0": 3.75, "r²SCAN": 5.04, "PBEsol": 2.76}, "core's_part_of_a_in_HSE06_MHz": -2.9, "axial_b_MHz": {"HSE06": 3.1, "DD-PBE0": 3.08, "r²SCAN": 3.51, "PBEsol": 3.95}, "principal_values_in_HSE06_MHz": [9.99, 0.7, 0.69], "axis_of_b_in_HSE06": "0.00 -0.02 1.00", "quadrupole_coupling_eQVzz/h_MHz": {"HSE06": -1.85, "DD-PBE0": -1.86, "r²SCAN": -1.77, "PBEsol": -1.55}, "η_in_HSE06": 0.07}, {"nucleus": "¹⁴N", "count": 2, "place_Å": "-1.52 1.00 1.34", "from_the_nearest_atom_with_the_most_spin_Å": 2.65, "neighbours": "1 B at 1.59 Å and 2 Si at 1.73 Å", "spin_on_each_atom": {"HSE06": 0.017, "DD-PBE0": 0.017, "r²SCAN": 0.02, "PBEsol": 0.025}, "spin_in_its_sphere_in_HSE06": {"s": 0.001, "p": 0.013}, "isotropic_a_MHz": {"HSE06": 3.26, "DD-PBE0": 3.29, "r²SCAN": 3.37, "PBEsol": 2.51}, "core's_part_of_a_in_HSE06_MHz": -0.9, "axial_b_MHz": {"HSE06": 1.15, "DD-PBE0": 1.14, "r²SCAN": 1.27, "PBEsol": 1.44}, "principal_values_in_HSE06_MHz": [5.55, 2.13, 2.09], "axis_of_b_in_HSE06": "0.64 -0.47 -0.61", "quadrupole_coupling_eQVzz/h_MHz": {"HSE06": -2.65, "DD-PBE0": -2.66, "r²SCAN": -2.57, "PBEsol": -2.41}, "η_in_HSE06": 0.39}, {"nucleus": "¹⁴N", "count": 2, "place_Å": "2.25 -0.65 1.33", "from_the_nearest_atom_with_the_most_spin_Å": 2.7, "neighbours": "1 B at 1.60 Å and 2 Si at 1.73 Å", "spin_on_each_atom": {"HSE06": 0.015, "DD-PBE0": 0.015, "r²SCAN": 0.017, "PBEsol": 0.021}, "spin_in_its_sphere_in_HSE06": {"s": 0.001, "p": 0.011}, "isotropic_a_MHz": {"HSE06": 3.04, "DD-PBE0": 3.08, "r²SCAN": 3.1, "PBEsol": 2.39}, "core's_part_of_a_in_HSE06_MHz": -0.78, "axial_b_MHz": {"HSE06": 1.01, "DD-PBE0": 1.01, "r²SCAN": 1.11, "PBEsol": 1.23}, "principal_values_in_HSE06_MHz": [5.06, 2.06, 2.01], "axis_of_b_in_HSE06": "0.73 0.25 0.64", "quadrupole_coupling_eQVzz/h_MHz": {"HSE06": -2.66, "DD-PBE0": -2.66, "r²SCAN": -2.58, "PBEsol": -2.43}, "η_in_HSE06": 0.42}, {"nucleus": "²⁹Si", "count": 4, "place_Å": "1.48 -0.24 -2.82", "from_the_nearest_atom_with_the_most_spin_Å": 3.28, "neighbours": "4 N at 1.73 to 1.76 Å", "spin_on_each_atom": {"HSE06": 0.0, "DD-PBE0": 0.0, "r²SCAN": 0.0, "PBEsol": 0.001}, "spin_in_its_sphere_in_HSE06": {"d": 0.001}, "isotropic_a_MHz": {"HSE06": 2.73, "DD-PBE0": 2.72, "r²SCAN": 3.19, "PBEsol": 3.39}, "axial_b_MHz": {"HSE06": -0.55, "DD-PBE0": -0.55, "r²SCAN": -0.56, "PBEsol": -0.5}, "principal_values_in_HSE06_MHz": [3.3, 3.24, 1.64], "axis_of_b_in_HSE06": "-0.58 -0.26 0.77"}], "agreement_between_methods": {"about": "Each is against HSE06. The overlap is 1 − Σ|s − s′|/Σ(|s| + |s′|) over all atoms, and is 1 where their spins are the same. The counts and the mean are over the shells above that have a principal value of 5 MHz or more in HSE06, and the mean is of the changes' sizes, in the principal value whose axis lies nearest to that of HSE06's largest. DD-PBE0 has nearly HSE06's share of exact exchange in this host, so their agreement is little test.", "DD-PBE0": {"overlap_of_the_atoms'_spins": 1.0, "shells_with_the_same_sign_of_a": "7 of 7", "same_strongest_shell": true, "mean_change_in_the_largest_principal_value_percent": 0}, "r²SCAN": {"overlap_of_the_atoms'_spins": 0.96, "shells_with_the_same_sign_of_a": "7 of 7", "same_strongest_shell": true, "mean_change_in_the_largest_principal_value_percent": 10}, "PBEsol": {"overlap_of_the_atoms'_spins": 0.86, "shells_with_the_same_sign_of_a": "7 of 7", "same_strongest_shell": true, "mean_change_in_the_largest_principal_value_percent": 15}}, "host_crystal": {"space_group": "P6_3/m", "primitive_cell_Å": ["0.0000 0.0000 -2.9061", "3.8027 -6.5865 0.0000", "-7.6055 0.0000 0.0000"], "supercell_matrix": [[0, 2, 1], [0, 1, -1], [-4, -1, 0]], "nearest_image_Å": 13.2}, "run_times": ["a rough start in PBEsol or PBEsol+U, an HSE06 relaxation, and the couplings in HSE06 and then in the three other methods, in VASP (168 atoms): 2,687 s on 16 vCPUs (AMD EPYC)."]}